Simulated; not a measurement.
{"formula": "KZr2(PO4)3", "space_group": "R-3c", "property": "effective masses", "method": {"name": "r²SCAN without spin–orbit coupling or phonons, as the bare bands' conductivity masses, averaged over each edge's carriers at 300 K", "program": "The DFT code and BoltzTraP2 26.3.1"}, "notes": ["A carrier's mass is the harmonic mean over directions.", "The distance to the next band is the least at one k-point, among the states within 0.1 eV of the edge.", "Coordinates of k are in the reciprocal axes of the conventional cell.", "The remaining notes are on the crystal's structure and ground state.", "The gap in r²SCAN is typically 20 to 30% too narrow, by our tests."], "caution": "Some of these results are doubtful; see the notes after them.", "structure": {"cell": {"a": 8.78, "c": 23.976}, "sites": [["K", "6b", 0, 0, 0], ["Zr", "12c", 0, 0, 0.1492], ["P", "18e", 0.2872, 0, 0.25], ["O", "36f", 0.0256, 0.1987, 0.9045], ["O", "36f", 0.0413, 0.2098, 0.1988]], "relaxed_in": "r²SCAN", "starting_structure": "a measured one from the Crystallography Open Database"}, "values": {"electron_mass_mₑ": 8.2, "electron_masses_by_direction_mₑ": {"in the ab plane": 11, "along c": 5.4}, "electron_density_of_states_mass_mₑ": 11, "effective_density_of_conduction_states_at_300_K_per_cm3": 8.7e+20, "conduction_bottom_at": "near k = (0, 0, 0.78)", "distance_to_the_next_conduction_band_eV": 0.0, "hole_mass_mₑ": 2.3, "hole_masses_by_direction_mₑ": {"in the ab plane": 1.8, "along c": 6.0}, "hole_density_of_states_mass_mₑ": 2.5, "effective_density_of_valence_states_at_300_K_per_cm3": 9.7e+19, "valence_top_at": "Γ", "distance_to_the_next_valence_band_eV": 0.03}, "ground_state": {"method": "r²SCAN", "program": "dft", "energy_above_hull_meV_per_atom": 0, "magnetic_order": "none"}, "notes_on_the_results": {"on_the_method": {"known_error": "We have no test on bands as narrow as its electrons', whose masses depend strongly on the functional, and whose real carriers often hop as small polarons, while in our tests the holes' masses of nine semiconductors were 13% off HSE06's."}}, "run_times": {"this_property": ["r²SCAN single point with band energies, 6 runs (36 atoms, 25 k-points): from 13 s (bands at 37 k-points) to 81 s (bands at 320 k-points) on 16 vCPUs (AMD EPYC), summing to 4.1 min.", "r²SCAN single point with band energies (36 atoms, 25 k-points, bands at 1 k-point): 14 s on 4 vCPUs (AMD EPYC).", "BoltzTraP2, band interpolation and Boltzmann transport (36 atoms, 16 bands, 361 irreducible k-points): 12 s on 4 vCPUs (AMD EPYC).", "Together these used 68 vCPU-minutes."]}}